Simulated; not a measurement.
{"formula": "K2Te2O5", "space_group": "P2_1/c", "property": "infrared spectrum", "method": {"name": "r²SCAN, from the harmonic vibrations at Γ and the Born charges", "program": "dft", "known_error": "In our tests of r²SCAN on 200 measured infrared and Raman lines of 41 crystals, half of the frequencies were within 1.6% and nine in ten within 7%, soft ones worst, but no intensity was compared with a measurement."}, "notes": ["By symmetry, the optical modes are 27Ag + 27Bg, seen in Raman spectra alone; and 26Au + 25Bu, seen in infrared spectra alone.", "Only a few kinds of bond are examined in naming a mode's motion, so it may also stretch others.", "The lines are at their harmonic, transverse frequencies. Stability away from Γ wasn't calculated. Intensities are areas, averaged over directions and for a mole of the formula as it's written. A relative one has the largest as 100, and is null where symmetry forbids the line. Brackets give the direction of the field that is absorbed. Only the main shares of the kinetic energy are given.", "The values leave out spin–orbit coupling.", "The remaining notes are on the crystal's structure and ground state.", "The gap in r²SCAN is typically 20 to 30% too narrow, by our tests."], "structure": {"cell": {"a": 7.749, "b": 15.253, "c": 5.489, "beta": 94.09}, "sites": [["K", "4e", 0.1188, 0.1814, 0.2363], ["K", "4e", 0.3726, 0.0675, 0.7667], ["Te", "4e", 0.1204, 0.5627, 0.7515], ["Te", "4e", 0.4165, 0.6835, 0.1956], ["O", "4e", 0.0519, 0.146, 0.7264], ["O", "4e", 0.1439, 0.5614, 0.4169], ["O", "4e", 0.3173, 0.6358, 0.8382], ["O", "4e", 0.4335, 0.0904, 0.267], ["O", "4e", 0.4445, 0.2448, 1.0019]], "relaxed_in": "r²SCAN", "starting_structure": "a calculated one from the Materials Project"}, "values": {"infrared_active_lines": 51, "strongest_line_cm-1": 626, "its_intensity_km_per_mol": 812, "total_intensity_km_per_mol": 5086, "highest_polar_longitudinal_frequency_cm-1": 787, "lines": [{"frequency_cm-1": 32, "symmetry": "Au (∥ b)", "relative_intensity": 0, "raman_active": false, "kinetic_energy": "Te 48%, K 28%, O 23%"}, {"frequency_cm-1": 37, "symmetry": "Ag", "relative_intensity": null, "raman_active": true, "kinetic_energy": "Te 64%, O 19%, K 17%"}, {"frequency_cm-1": 42, "symmetry": "Ag", "relative_intensity": null, "raman_active": true, "kinetic_energy": "Te 68%, O 20%"}, {"frequency_cm-1": 52, "symmetry": "Au (∥ b)", "relative_intensity": 2, "raman_active": false, "kinetic_energy": "Te 71%, O 21%"}, {"frequency_cm-1": 53, "symmetry": "Bg", "relative_intensity": null, "raman_active": true, "kinetic_energy": "Te 43%, K 34%, O 24%"}, {"frequency_cm-1": 55, "symmetry": "Bg", "relative_intensity": null, "raman_active": true, "kinetic_energy": "Te 80%, O 19%"}, {"frequency_cm-1": 63, "symmetry": "Bu (⊥ b)", "relative_intensity": 2, "raman_active": false, "kinetic_energy": "Te 67%, O 20%"}, {"frequency_cm-1": 68, "symmetry": "Ag", "relative_intensity": null, "raman_active": true, "kinetic_energy": "Te 51%, K 31%, O 18%"}, {"frequency_cm-1": 70, "symmetry": "Au (∥ b)", "relative_intensity": 2, "raman_active": false, "kinetic_energy": "Te 49%, K 29%, O 23%"}, {"frequency_cm-1": 80, "symmetry": "Bg", "relative_intensity": null, "raman_active": true, "kinetic_energy": "Te 50%, K 31%, O 19%"}, {"frequency_cm-1": 81, "symmetry": "Bu (⊥ b)", "relative_intensity": 0, "raman_active": false, "kinetic_energy": "Te 60%, O 22%, K 18%"}, {"frequency_cm-1": 86, "symmetry": "Bg", "relative_intensity": null, "raman_active": true, "kinetic_energy": "Te 64%, K 19%, O 17%"}, {"frequency_cm-1": 86, "symmetry": "Ag", "relative_intensity": null, "raman_active": true, "kinetic_energy": "Te 45%, K 38%, O 17%"}, {"frequency_cm-1": 90, "symmetry": "Au (∥ b)", "relative_intensity": 3, "raman_active": false, "kinetic_energy": "K 48%, Te 35%, O 17%"}, {"frequency_cm-1": 91, "symmetry": "Bu (⊥ b)", "relative_intensity": 0, "raman_active": false, "kinetic_energy": "K 50%, Te 35%, O 15%"}, {"frequency_cm-1": 98, "symmetry": "Ag", "relative_intensity": null, "raman_active": true, "kinetic_energy": "Te 66%, K 18%, O 15%"}, {"frequency_cm-1": 99, "symmetry": "Bg", "relative_intensity": null, "raman_active": true, "kinetic_energy": "K 53%, Te 25%, O 22%"}, {"frequency_cm-1": 100, "symmetry": "Bu (⊥ b)", "relative_intensity": 5, "raman_active": false, "kinetic_energy": "K 64%, Te 19%, O 17%"}, {"frequency_cm-1": 103, "symmetry": "Au (∥ b)", "relative_intensity": 0, "raman_active": false, "kinetic_energy": "K 61%, Te 23%, O 16%"}, {"frequency_cm-1": 105, "symmetry": "Ag", "relative_intensity": null, "raman_active": true, "kinetic_energy": "K 70%, Te 18%"}, {"frequency_cm-1": 107, "symmetry": "Bu (⊥ b)", "relative_intensity": 1, "raman_active": false, "kinetic_energy": "Te 46%, K 35%, O 19%"}, {"frequency_cm-1": 110, "symmetry": "Bg", "relative_intensity": null, "raman_active": true, "kinetic_energy": "K 78%, Te 16%"}, {"frequency_cm-1": 113, "symmetry": "Au (∥ b)", "relative_intensity": 28, "raman_active": false, "kinetic_energy": "O 50%, K 30%, Te 20%"}, {"frequency_cm-1": 118, "symmetry": "Au (∥ b)", "relative_intensity": 2, "raman_active": false, "kinetic_energy": "K 74%, Te 15%"}, {"frequency_cm-1": 118, "symmetry": "Bu (⊥ b)", "relative_intensity": 0, "raman_active": false, "kinetic_energy": "K 72%, O 17%"}, {"frequency_cm-1": 124, "symmetry": "Ag", "relative_intensity": null, "raman_active": true, "kinetic_energy": "K 47%, Te 33%, O 20%"}, {"frequency_cm-1": 125, "symmetry": "Ag", "relative_intensity": null, "raman_active": true, "kinetic_energy": "K 59%, O 22%, Te 19%"}, {"frequency_cm-1": 128, "symmetry": "Bg", "relative_intensity": null, "raman_active": true, "kinetic_energy": "K 73%, Te 19%"}, {"frequency_cm-1": 130, "symmetry": "Bu (⊥ b)", "relative_intensity": 27, "raman_active": false, "kinetic_energy": "K 71%, O 17%"}, {"frequency_cm-1": 132, "symmetry": "Bg", "relative_intensity": null, "raman_active": true, "kinetic_energy": "Te 52%, K 31%, O 17%"}, {"frequency_cm-1": 132, "symmetry": "Ag", "relative_intensity": null, "raman_active": true, "kinetic_energy": "K 74%, O 16%"}, {"frequency_cm-1": 137, "symmetry": "Bu (⊥ b)", "relative_intensity": 1, "raman_active": false, "kinetic_energy": "Te 42%, O 31%, K 26%"}, {"frequency_cm-1": 138, "symmetry": "Au (∥ b)", "relative_intensity": 3, "raman_active": false, "kinetic_energy": "K 48%, O 28%, Te 25%"}, {"frequency_cm-1": 140, "symmetry": "Au (∥ b)", "relative_intensity": 0, "raman_active": false, "kinetic_energy": "K 58%, Te 27%, O 15%"}, {"frequency_cm-1": 140, "symmetry": "Bg", "relative_intensity": null, "raman_active": true, "kinetic_energy": "K 51%, Te 26%, O 23%"}, {"frequency_cm-1": 143, "symmetry": "Ag", "relative_intensity": null, "raman_active": true, "kinetic_energy": "O 36%, K 33%, Te 31%"}, {"frequency_cm-1": 144, "symmetry": "Bu (⊥ b)", "relative_intensity": 5, "raman_active": false, "kinetic_energy": "K 79%, O 19%"}, {"frequency_cm-1": 144, "symmetry": "Au (∥ b)", "relative_intensity": 0, "raman_active": false, "kinetic_energy": "K 44%, O 34%, Te 22%"}, {"frequency_cm-1": 144, "symmetry": "Ag", "relative_intensity": null, "raman_active": true, "kinetic_energy": "K 64%, O 22%"}, {"frequency_cm-1": 145, "symmetry": "Bg", "relative_intensity": null, "raman_active": true, "kinetic_energy": "K 67%, Te 24%"}, {"frequency_cm-1": 153, "symmetry": "Bg", "relative_intensity": null, "raman_active": true, "kinetic_energy": "K 54%, O 25%, Te 21%"}, {"frequency_cm-1": 157, "symmetry": "Au (∥ b)", "relative_intensity": 11, "raman_active": false, "kinetic_energy": "O 43%, K 39%, Te 18%"}, {"frequency_cm-1": 162, "symmetry": "Bu (⊥ b)", "relative_intensity": 3, "raman_active": false, "kinetic_energy": "O 67%, K 27%"}, {"frequency_cm-1": 166, "symmetry": "Ag", "relative_intensity": null, "raman_active": true, "kinetic_energy": "K 42%, O 32%, Te 26%"}, {"frequency_cm-1": 167, "symmetry": "Bu (⊥ b)", "relative_intensity": 10, "raman_active": false, "kinetic_energy": "Te 42%, K 40%, O 19%"}, {"frequency_cm-1": 167, "symmetry": "Bg", "relative_intensity": null, "raman_active": true, "kinetic_energy": "O 80%"}, {"frequency_cm-1": 169, "symmetry": "Au (∥ b)", "relative_intensity": 3, "raman_active": false, "kinetic_energy": "K 52%, O 33%, Te 15%"}, {"frequency_cm-1": 170, "symmetry": "Ag", "relative_intensity": null, "raman_active": true, "kinetic_energy": "O 54%, K 32%"}, {"frequency_cm-1": 170, "symmetry": "Bu (⊥ b)", "relative_intensity": 4, "raman_active": false, "kinetic_energy": "O 67%, K 23%"}, {"frequency_cm-1": 174, "symmetry": "Ag", "relative_intensity": null, "raman_active": true, "kinetic_energy": "O 43%, K 37%, Te 20%"}, {"frequency_cm-1": 176, "symmetry": "Bg", "relative_intensity": null, "raman_active": true, "kinetic_energy": "K 63%, Te 26%"}, {"frequency_cm-1": 176, "symmetry": "Au (∥ b)", "relative_intensity": 2, "raman_active": false, "kinetic_energy": "Te 50%, K 29%, O 21%"}, {"frequency_cm-1": 186, "symmetry": "Au (∥ b)", "relative_intensity": 0, "raman_active": false, "kinetic_energy": "O 72%, K 24%"}, {"frequency_cm-1": 187, "symmetry": "Bg", "relative_intensity": null, "raman_active": true, "kinetic_energy": "O 72%, K 21%"}, {"frequency_cm-1": 196, "symmetry": "Ag", "relative_intensity": null, "raman_active": true, "kinetic_energy": "O 76%"}, {"frequency_cm-1": 197, "symmetry": "Bu (⊥ b)", "relative_intensity": 7, "raman_active": false, "kinetic_energy": "O 74%"}, {"frequency_cm-1": 204, "symmetry": "Bu (⊥ b)", "relative_intensity": 13, "raman_active": false, "kinetic_energy": "O 64%, K 29%"}, {"frequency_cm-1": 215, "symmetry": "Bg", "relative_intensity": null, "raman_active": true, "kinetic_energy": "O 70%, Te 22%"}, {"frequency_cm-1": 217, "symmetry": "Ag", "relative_intensity": null, "raman_active": true, "kinetic_energy": "O 81%"}, {"frequency_cm-1": 243, "symmetry": "Au (∥ b)", "relative_intensity": 3, "raman_active": false, "kinetic_energy": "O 81%"}, {"frequency_cm-1": 249, "symmetry": "Bu (⊥ b)", "relative_intensity": 22, "raman_active": false, "kinetic_energy": "O 95%"}, {"frequency_cm-1": 250, "symmetry": "Ag", "relative_intensity": null, "raman_active": true, "kinetic_energy": "O 94%"}, {"frequency_cm-1": 252, "symmetry": "Bg", "relative_intensity": null, "raman_active": true, "kinetic_energy": "O 84%"}, {"frequency_cm-1": 290, "symmetry": "Au (∥ b)", "relative_intensity": 0, "raman_active": false, "kinetic_energy": "O 89%"}, {"frequency_cm-1": 291, "symmetry": "Bg", "relative_intensity": null, "raman_active": true, "kinetic_energy": "O 90%"}, {"frequency_cm-1": 293, "symmetry": "Ag", "relative_intensity": null, "raman_active": true, "kinetic_energy": "O 92%"}, {"frequency_cm-1": 293, "symmetry": "Bu (⊥ b)", "relative_intensity": 28, "raman_active": false, "kinetic_energy": "O 91%"}, {"frequency_cm-1": 313, "symmetry": "Ag", "relative_intensity": null, "raman_active": true, "kinetic_energy": "O 89%"}, {"frequency_cm-1": 314, "symmetry": "Bg", "relative_intensity": null, "raman_active": true, "kinetic_energy": "O 91%"}, {"frequency_cm-1": 318, "symmetry": "Bu (⊥ b)", "relative_intensity": 37, "raman_active": false, "kinetic_energy": "O 92%"}, {"frequency_cm-1": 318, "symmetry": "Au (∥ b)", "relative_intensity": 3, "raman_active": false, "kinetic_energy": "O 97%"}, {"frequency_cm-1": 323, "symmetry": "Au (∥ b)", "relative_intensity": 5, "raman_active": false, "kinetic_energy": "O 88%"}, {"frequency_cm-1": 324, "symmetry": "Bg", "relative_intensity": null, "raman_active": true, "kinetic_energy": "O 94%"}, {"frequency_cm-1": 328, "symmetry": "Au (∥ b)", "relative_intensity": 21, "raman_active": false, "kinetic_energy": "O 88%"}, {"frequency_cm-1": 333, "symmetry": "Ag", "relative_intensity": null, "raman_active": true, "kinetic_energy": "O 94%"}, {"frequency_cm-1": 334, "symmetry": "Bu (⊥ b)", "relative_intensity": 18, "raman_active": false, "kinetic_energy": "O 92%"}, {"frequency_cm-1": 356, "symmetry": "Bg", "relative_intensity": null, "raman_active": true, "kinetic_energy": "O 85%"}, {"frequency_cm-1": 362, "symmetry": "Au (∥ b)", "relative_intensity": 1, "raman_active": false, "kinetic_energy": "O 83%, Te 16%"}, {"frequency_cm-1": 364, "symmetry": "Ag", "relative_intensity": null, "raman_active": true, "kinetic_energy": "O 87%"}, {"frequency_cm-1": 365, "symmetry": "Bu (⊥ b)", "relative_intensity": 8, "raman_active": false, "kinetic_energy": "O 85%"}, {"frequency_cm-1": 366, "symmetry": "Bg", "relative_intensity": null, "raman_active": true, "kinetic_energy": "O 88%"}, {"frequency_cm-1": 427, "symmetry": "Ag", "relative_intensity": null, "raman_active": true, "kinetic_energy": "O 93%", "motion": "stretches Te–O"}, {"frequency_cm-1": 428, "symmetry": "Bu (⊥ b)", "relative_intensity": 35, "raman_active": false, "kinetic_energy": "O 93%", "motion": "stretches Te–O"}, {"frequency_cm-1": 437, "symmetry": "Au (∥ b)", "relative_intensity": 0, "raman_active": false, "kinetic_energy": "O 97%", "motion": "stretches Te–O"}, {"frequency_cm-1": 438, "symmetry": "Bg", "relative_intensity": null, "raman_active": true, "kinetic_energy": "O 96%", "motion": "stretches Te–O"}, {"frequency_cm-1": 592, "symmetry": "Au (∥ b)", "relative_intensity": 43, "raman_active": false, "kinetic_energy": "O 91%", "motion": "stretches Te–O"}, {"frequency_cm-1": 594, "symmetry": "Bu (⊥ b)", "relative_intensity": 44, "raman_active": false, "kinetic_energy": "O 88%", "motion": "stretches Te–O"}, {"frequency_cm-1": 595, "symmetry": "Ag", "relative_intensity": null, "raman_active": true, "kinetic_energy": "O 88%", "motion": "stretches Te–O"}, {"frequency_cm-1": 626, "symmetry": "Bg", "relative_intensity": null, "raman_active": true, "kinetic_energy": "O 90%", "motion": "stretches Te–O"}, {"frequency_cm-1": 626, "symmetry": "Bu (⊥ b)", "relative_intensity": 100, "raman_active": false, "kinetic_energy": "O 91%", "motion": "stretches Te–O"}, {"frequency_cm-1": 642, "symmetry": "Ag", "relative_intensity": null, "raman_active": true, "kinetic_energy": "O 91%", "motion": "stretches Te–O"}, {"frequency_cm-1": 663, "symmetry": "Au (∥ b)", "relative_intensity": 21, "raman_active": false, "kinetic_energy": "O 91%", "motion": "stretches Te–O"}, {"frequency_cm-1": 676, "symmetry": "Bg", "relative_intensity": null, "raman_active": true, "kinetic_energy": "O 91%", "motion": "stretches Te–O"}, {"frequency_cm-1": 703, "symmetry": "Ag", "relative_intensity": null, "raman_active": true, "kinetic_energy": "O 88%", "motion": "stretches Te–O"}, {"frequency_cm-1": 707, "symmetry": "Bg", "relative_intensity": null, "raman_active": true, "kinetic_energy": "O 89%", "motion": "stretches Te–O"}, {"frequency_cm-1": 711, "symmetry": "Au (∥ b)", "relative_intensity": 14, "raman_active": false, "kinetic_energy": "O 87%", "motion": "stretches Te–O"}, {"frequency_cm-1": 717, "symmetry": "Bu (⊥ b)", "relative_intensity": 46, "raman_active": false, "kinetic_energy": "O 88%", "motion": "stretches Te–O"}, {"frequency_cm-1": 751, "symmetry": "Bg", "relative_intensity": null, "raman_active": true, "kinetic_energy": "O 91%", "motion": "stretches Te–O"}, {"frequency_cm-1": 752, "symmetry": "Au (∥ b)", "relative_intensity": 20, "raman_active": false, "kinetic_energy": "O 92%", "motion": "stretches Te–O"}, {"frequency_cm-1": 757, "symmetry": "Ag", "relative_intensity": null, "raman_active": true, "kinetic_energy": "O 90%", "motion": "stretches Te–O"}, {"frequency_cm-1": 763, "symmetry": "Au (∥ b)", "relative_intensity": 6, "raman_active": false, "kinetic_energy": "O 90%", "motion": "stretches Te–O"}, {"frequency_cm-1": 766, "symmetry": "Bu (⊥ b)", "relative_intensity": 5, "raman_active": false, "kinetic_energy": "O 91%", "motion": "stretches Te–O"}, {"frequency_cm-1": 775, "symmetry": "Ag", "relative_intensity": null, "raman_active": true, "kinetic_energy": "O 90%", "motion": "stretches Te–O"}, {"frequency_cm-1": 778, "symmetry": "Bu (⊥ b)", "relative_intensity": 7, "raman_active": false, "kinetic_energy": "O 89%", "motion": "stretches Te–O"}, {"frequency_cm-1": 778, "symmetry": "Bg", "relative_intensity": null, "raman_active": true, "kinetic_energy": "O 89%", "motion": "stretches Te–O"}]}, "ground_state": {"method": "r²SCAN", "program": "dft", "energy_above_hull_meV_per_atom": 0, "magnetic_order": "none"}, "notes_on_the_results": {"notes": ["The Born charges, as means over directions and each element's atoms, are 1.23 for K, 3.44 for Te and −1.87 for O. A line's dipole needn't follow from the mean Born charges, since their principal values run from 1.86 to 5.97 for Te and from −4.31 to −0.91 for O."]}, "run_times": {"this_property": ["r²SCAN DFPT Γ-point phonons, permittivity and Born charges with their ground state (36 atoms, 18 k-points, further k-points of its own for the field's response): 3.1 min on 16 vCPUs (AMD EPYC)."]}}